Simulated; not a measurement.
{"formula": "TiPd5Sb", "space_group": "P4/mmm", "property": "optical response and colour of a metal", "method": {"name": "r²SCAN", "program": "dft", "known_error": "In our tests on 21 metals, its reflectance near 633 nm missed the measured one by 4 percentage points in the median, but by 19 to 28 in copper, TiN and AuAl₂, and in an earlier test by 38 in VN."}, "notes": ["The spectrum is that of independent particles, without local fields or spin–orbit coupling. The free electrons' damping isn't calculated, but taken as 0.1 eV. The transitions between bands are smeared by 0.1 eV, and their lifetimes, which would smooth peaks and dips, are left out.", "A reflectance is a flat surface's at normal incidence, and the colour is that of its mirror reflection in daylight. They and ε are means over polarisations. The film is free-standing and has that mean ε, and the sunlight is AM1.5G. The sphere is far smaller than the wavelength, and a value for a range is a mean over photon energy.", "The lowest plasmon is taken as the first energy at which ε₁ rises through zero with an ε₂ under 2, or under 5 if that zero is sharp."], "structure": {"cell": {"a": 3.953, "c": 7.493}, "sites": [["Ti", "1a", 0, 0, 0], ["Pd", "1c", 0.5, 0.5, 0], ["Pd", "4i", 0, 0.5, 0.2538], ["Sb", "1d", 0.5, 0.5, 0.5]], "relaxed_in": "r²SCAN", "starting_structure": "a calculated one from the Alexandria database"}, "values": {"unscreened_plasma_energy_of_free_electrons_eV": 2.3, "least_unscreened_plasma_energy_over_polarisations_eV": 1.85, "polarisation_of_plasmon_and_onset": "across c", "lowest_plasmon_eV": null, "interband_onset_eV": null, "reflectance_percent": {"450 nm": 60, "550 nm": 65, "633 nm": 66, "650 nm": 66}, "permittivity_at_633_nm": {"ε1": -0.73, "ε2": 44}, "interband_ε2": {"0.5 eV": 22, "0.75 eV": 54, "1 eV": 45, "1.25 eV": 39, "1.5 eV": 44, "2 eV": 43, "3 eV": 20, "5 eV": 5.9}, "plasmonic_quality_−ε1/ε2_at_633_nm": 0.02, "colour_CIELAB": {"L*": 84, "a*": 0, "b*": 4, "C*": 4}, "sunlight_absorbed_by_an_opaque_piece_percent": 37, "daylight_through_a_10_nm_film_percent": 12, "width_of_hyperbolic_range_eV": 0.0, "absorption_of_a_small_sphere_in_water_um2_per_um3": {"400 to 700 nm": 10, "700 to 1350 nm": 2.7}, "mean_interband_ε2_from_800_to_2500_nm": 44}, "ground_state": {"method": "r²SCAN", "program": "dft", "energy_above_hull_meV_per_atom": 31, "magnetic_order": "none"}, "notes_on_the_results": {"notes": ["The free electrons' plasma energy is 2.30 eV (2.5 across c and 1.9 along c). The plasmon is given for light polarised across c, where the crystal conducts best. That polarisation's ε₁ first rises through zero at 0.30 eV, but with an ε₂ of 30 that is too damped to count as a plasmon. That polarisation has no plasmon up to 24 eV.", "Up to 8 eV, the mean ε₂ of the transitions between bands has local peaks of 59 at 0.8 eV and 46 at 1.8 eV. For light polarised across c, the ε₂ of the transitions between bands is already over 1 at 0.3 eV, the lowest energy that is looked at, so no onset is given.", "At 633 nm, by axis, ε is −6.2 + 37i across c and 10 + 58i along c.", "The absorption of a small sphere of it in water has no strong, clear peak between 0.5 and 5 eV, but rises to 91 μm² per μm³ by 5 eV. The sphere's plasmon needs ε₁ near −3.5 and a small ε₂.", "From 1.85 eV to 2.03 eV, ε₁ is negative for one polarisation and positive for another. But to count as hyperbolic it has to be larger in size than ε₂ in both, and no such range is 0.05 eV wide. Within that stretch it comes nearest at 1.96 eV, where ε is −6.3 + 37i across c and 10 + 58i along c."]}, "run_times": {"this_property": ["r²SCAN single point with independent-particle optics (7 atoms, 486 k-points, 126 bands, k·p interpolation between the k-points): 85 s on 4 vCPUs (AMD EPYC)."]}}